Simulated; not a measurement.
{"formula": "C10H13NO6", "space_group": "P1", "property": "Bader charges", "method": {"name": "r²SCAN+rVV10, with Bader's analysis of the density", "program": "our DFT code", "known_error": "In our tests on over 100 crystals, our DFT code's and VASP's mean charges of an element differed by 0.01 e in the median, and by about 0.3 e at most, in perchlorates, where our DFT code's match a calculation with all the electrons."}, "notes": ["Sites are numbered by element in the order of the structure's list, and are given only where an element's atoms differ by 0.05 e or more.", "A Bader charge is not an oxidation state: in a salt it's usually smaller, and in an alloy it also counts how the atoms share the space.", "Our own script averages the atoms' charges, and gives any maximum of the density on a bond between two like atoms of a non-metal or metalloid to those atoms.", "The remaining notes are on the crystal's structure and ground state.", "In a crystal of molecules, the gap in r²SCAN+rVV10 was typically 35 to 45% narrower than by G₀W₀ in our tests."], "values": {"mean_charges_e": {"C": 0.47, "H": 0.3, "O": -1.23, "N": -1.2}, "charges_of_unlike_sites_e": {"C1": -0.01, "C2": 1.7, "C3": 0.53, "C4": -0.03, "C5": 0.0, "C6": -0.02, "C7": 0.27, "C8": -0.02, "C9": 0.26, "C10": -0.01, "C11": -0.02, "C12": -0.02, "C13": 1.75, "C14": -0.02, "C15": -0.02, "C16": 0.52, "C17": 0.58, "C18": 1.68, "C19": 1.76, "C20": 0.53, "H1": 0.59, "H2": 0.09, "H3": 0.53, "H4": 0.08, "H5": 0.52, "H6": 0.64, "H7": 0.48, "H8": 0.61, "H9": 0.06, "H10": 0.52, "H11": 0.54, "H12": 0.6, "H13": 0.07, "H14": 0.66, "H15": 0.04, "H16": 0.05, "H17": 0.09, "H18": 0.07, "H19": 0.1, "H20": 0.06, "H21": 0.06, "H22": 0.05, "H23": 0.08, "H24": 0.52, "H25": 0.66, "H26": 0.05, "O1": -1.15, "O2": -1.25, "O3": -1.26, "O4": -1.2, "O5": -1.18, "O6": -1.24, "O7": -1.17, "O8": -1.26, "O9": -1.29, "O10": -1.26, "O11": -1.24, "O12": -1.29, "N1": -1.23, "N2": -1.18}, "mean_basin_volumes_Å3": {"C": 9.0, "H": 4.4, "O": 16.4, "N": 12.8}}, "structure": {"cell": {"a": 5.978, "b": 7.421, "c": 12.704, "alpha": 88.01, "beta": 77.56, "gamma": 70.21}, "sites": [["C", "1a", 0, 0, 0], ["C", "1a", 0.0026, 0.111, 0.5482], ["C", "1a", 0.0088, 0.9058, 0.5393], ["C", "1a", -0.0009, 0.4847, 0.9053], ["C", "1a", 0.0493, 0.484, 0.7933], ["C", "1a", 0.0688, 0.0053, 0.8884], ["C", "1a", 0.1788, 0.9409, 0.0596], ["C", "1a", 0.1872, 0.4288, 0.9604], ["C", "1a", 0.29, 0.4262, 0.7378], ["C", "1a", 0.3136, 0.9491, 0.8382], ["C", "1a", 0.4244, 0.8835, 0.0106], ["C", "1a", 0.4273, 0.3726, 0.9032], ["C", "1a", 0.4495, 0.2191, 0.2334], ["C", "1a", 0.491, 0.8874, 0.8991], ["C", "1a", 0.4806, 0.3709, 0.7911], ["C", "1a", 0.519, 0.3981, 0.209], ["C", "1a", 0.6124, 0.4501, 0.303], ["C", "1a", 0.6602, 0.6363, 0.2744], ["C", "1a", 0.776, 0.6937, 0.516], ["C", "1a", 0.7929, 0.8947, 0.4974], ["H", "1a", 0.0542, 0.9033, 0.6847], ["H", "1a", 0.1777, 0.828, 0.4812], ["H", "1a", 0.1696, 0.0398, 0.2104], ["H", "1a", 0.1451, 0.4294, 0.0476], ["H", "1a", 0.1897, 0.804, 0.2018], ["H", "1a", 0.1749, 0.5079, 0.2029], ["H", "1a", 0.1926, 0.4766, 0.5905], ["H", "1a", 0.2826, 0.5251, 0.3965], ["H", "1a", 0.3685, 0.9549, 0.7516], ["H", "1a", 0.4403, 0.2867, 0.5868], ["H", "1a", 0.4526, 0.5112, 0.5928], ["H", "1a", 0.4741, -0.0436, 0.5854], ["H", "1a", 0.5609, 0.8354, 0.0593], ["H", "1a", 0.5376, 0.9084, 0.2972], ["H", "1a", 0.575, 0.3291, 0.9457], ["H", "1a", 0.6655, 0.3693, 0.136], ["H", "1a", 0.6674, 0.3263, 0.7454], ["H", "1a", 0.6817, 0.8434, 0.8593], ["H", "1a", 0.7866, 0.3408, 0.3067], ["H", "1a", 0.8227, 0.919, 0.4107], ["H", "1a", 0.8096, 0.0411, 0.0402], ["H", "1a", 0.8116, 0.5298, 0.9497], ["H", "1a", 0.904, 0.5287, 0.7494], ["H", "1a", 0.9227, 0.9829, 0.2034], ["H", "1a", 0.9549, 0.3486, 0.4725], ["H", "1a", 0.9298, 0.0567, 0.8414], ["O", "1a", 0.007, 0.8234, 0.6412], ["O", "1a", 0.0412, 0.1698, 0.6291], ["O", "1a", 0.2364, 0.2332, 0.2326], ["O", "1a", 0.3145, 0.5524, 0.1934], ["O", "1a", 0.4509, 0.458, 0.4017], ["O", "1a", 0.4949, 0.7895, 0.3272], ["O", "1a", 0.5726, 0.0325, 0.5514], ["O", "1a", 0.5856, 0.6853, 0.5759], ["O", "1a", 0.6145, 0.0695, 0.2521], ["O", "1a", 0.8328, 0.6407, 0.2035], ["O", "1a", 0.9571, 0.2103, 0.4639], ["O", "1a", 0.959, 0.5539, 0.4702], ["N", "1a", 0.1107, 0.9407, 0.1766], ["N", "1a", 0.3472, 0.4243, 0.6203]], "relaxed_in": "r²SCAN+rVV10", "starting_structure": "a measured one from the Crystallography Open Database"}, "ground_state": {"method": "r²SCAN+rVV10", "program": "our DFT code", "energy_above_hull_meV_per_atom": 175, "magnetic_order": "none"}, "run_times": {"this_property": ["Our DFT code, r²SCAN+rVV10 single point with Bader charges (60 atoms, 100 k-points): 61 s on 16 vCPUs (Intel Xeon)."]}}